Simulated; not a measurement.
{"material": "amorphous SiO₂/largely crystalline HfO₂ with an oxide layer of 75% Ba and 25% B", "family": "dipole layers between amorphous silica and largely crystalline hafnia", "design": {"dopant": "B", "codopant": "Ba", "share": 75}, "added_cations_1e14_per_cm2": {"B": 1.81, "Ba": 5.44}, "method": "Learned potentials made this structure. NEP89 quenched the two films, and PET-MAD relaxed them, and then, with every mass set to 25 u, melted the middle of the stack at 5000 K, held it at 3200 K for 4.5 ps, cooled it to 1400 K in 9 ps and then to 100 K, and relaxed it. r²SCAN at 500 eV (PAW, Γ point, dipole correction) then relaxed it for up to 12 steps, towards 0.12 eV/Å. Atoms tagged 0 stayed where the potentials put them, and those tagged 2 moved as one body. The undoped stacks' and crystalline oxides' values were calculated beforehand in the DFT code, with the same PAW files. A threshold shift is the vacuum step of a blank, which is the same stack with a layer of HfO₂, less this stack's.", "check_against_measurements": "This method missed its check: for six elements, differences between mean shifts were 0.32 V off, where 0.25 was allowed and predicting no change gives 0.44. That supports a large change's direction, and not its size. The other quantities are unchecked. No measured shift was compared for B. No measured shift was compared for Ba.", "limits": "There is no silicon channel, gate metal or fixed charge, and the layer was put at the interface by hand. The potentials have no explicit long-range electrostatics. PET-MAD's energies favour large dipoles more than r²SCAN's do, so it probably exaggerates differences between layers. The slab's free faces can set its gap. The melt's height is fixed by an assumed volume for each oxide, which the added thickness mostly repeats.", "note": "This is one small glass. Its step scatters from glass to glass by 0.6 to 1.2 V, depending on the layer, so only the mean of many is a prediction. A state's shares are as the DFT code divides it among the atoms, and another division would give other shares.", "zero_of_the_shifts": "The blank only adds HfO₂ to HfO₂, which should shift nothing, yet its vacuum step lies 0.26 ± 0.05 V from that of the stack with no layer, for an unknown cause. So the zero of these shifts is unsure by about that much, and those from the blank were mostly more negative than the measured ones.", "threshold_shift_of_all_cells_V": {"mean": -1.201, "standard_error": 0.093, "cells": 127, "mean_from_the_stack_with_no_layer": -0.94}, "r2SCAN": {"vacuum_step_hafnia_less_silica_eV": 0.053, "slab_gap_eV": 4.215, "highest_filled_state_shares": {"O": 0.96, "Si": 0.0, "Hf": 0.04, "Ba": 0.0, "B": 0.0}, "lowest_empty_state_shares": {"O": 0.7, "Si": 0.23, "Hf": 0.01, "Ba": 0.05, "B": 0.0}, "threshold_shift_V": -1.342, "largest_force_left_eV_per_angstrom": 0.107, "dopants": {"B": {"effective_coordination_number": 2.98, "oxygen_bond_angstrom": 1.379, "share_of_its_oxygens_on_Si": 0.17, "share_of_its_oxygens_on_Hf": 0.67}, "Ba": {"effective_coordination_number": 5.3, "oxygen_bond_angstrom": 2.701, "share_of_its_oxygens_on_Si": 0.62, "share_of_its_oxygens_on_Hf": 0.42}}, "Si_O_Si_bridges": 41, "oxygens_on_one_Si": 14, "O_O_bonds": 0}, "structure_from_the_learned_potentials": {"cell_angstrom": [10.5, 10.5, 29.0], "elements": "O O O Si O Si Si Si Si O O O Si O O Si O O Si O Si O O Si O Si O Si O Si O O O O O Si O O Si O Si O O O O O O Si O O O O O O O Si O Si Si Si Si O Si O O O O O Si O O O O Hf O Hf Hf O O O O O O O O O Hf Hf O O O Hf O Hf O O O O Hf O Hf O O O Hf O Hf Hf O O O O Hf Hf Hf O Hf Hf O Hf O O O Hf Hf Hf O O O Hf O Hf O O O O O O O O Hf O O O O O Ba O Ba B Ba O O O Ba Ba O Ba B O O", "tags": "10100111100101111100001100001000111111010101001000010001111010110101010022122122122221112121112222212211211121221221111211112212122111212111122211111111111111111", "positions_angstrom": [[3.602, 3.34, 10.236], [8.64, 5.703, 7.399], [2.089, 9.792, 9.153], [5.654, 4.928, 6.59], [6.681, 10.021, 8.699], [6.109, 1.0, 9.008], [4.512, 3.227, 14.632], [1.046, 6.141, 10.001], [2.246, 3.471, 9.439], [6.353, 4.644, 8.036], [8.553, 8.902, 7.281], [8.088, 2.143, 14.566], [1.719, 0.686, 8.38], [8.545, 0.516, 12.396], [8.622, 8.095, 12.156], [9.514, 0.2, 11.094], [4.948, 0.611, 10.114], [9.734, 1.759, 10.54], [2.967, 1.622, 5.811], [2.766, 3.223, 5.5], [8.082, 9.222, 8.778], [2.188, 3.916, 7.869], [7.823, 7.821, 9.573], [4.917, 9.592, 10.834], [8.873, 7.211, 5.252], [7.969, 4.474, 8.246], [9.904, 9.843, 5.24], [2.728, 4.519, 6.454], [4.621, 2.234, 13.352], [0.227, 0.651, 5.781], [0.451, 7.987, 6.622], [4.494, 1.259, 5.318], [8.242, 3.067, 12.124], [9.06, 10.088, 9.678], [8.438, 4.197, 9.775], [2.868, 8.325, 9.22], [1.587, 1.909, 9.47], [5.75, 3.01, 15.77], [8.563, 2.838, 5.858], [3.992, 9.617, 12.134], [8.208, 5.837, 5.829], [7.122, 1.991, 9.86], [2.876, 1.287, 7.405], [4.396, 5.566, 19.402], [8.455, 3.114, 7.472], [5.592, 3.574, 5.724], [4.49, 4.755, 14.078], [9.53, 8.482, 6.068], [0.432, 0.506, 7.397], [6.58, 5.996, 5.781], [1.726, 0.815, 5.119], [2.306, 7.197, 10.282], [4.114, 5.325, 6.715], [0.811, 6.047, 8.408], [7.326, 1.817, 5.443], [10.278, 8.034, 12.03], [6.413, 9.12, 11.308], [7.342, 7.722, 11.146], [0.298, 6.518, 17.23], [1.43, 6.865, 7.156], [8.955, 1.958, 13.219], [1.761, 5.754, 6.005], [8.434, 2.737, 10.532], [1.334, 4.566, 10.335], [8.563, 4.352, 5.173], [8.734, 3.177, 17.28], [5.712, 1.647, 7.557], [4.384, 8.591, 9.658], [5.797, 2.002, 5.986], [0.166, 9.65, 11.57], [2.737, 7.598, 7.786], [9.898, 2.016, 5.477], [8.117, 3.114, 22.068], [9.59, 10.113, 23.452], [1.636, 1.262, 20.223], [9.592, 3.113, 23.452], [1.753, 8.363, 22.349], [1.677, 8.44, 20.119], [0.386, 4.861, 23.82], [2.866, 6.613, 22.064], [6.131, 2.916, 18.309], [5.587, 6.615, 21.87], [8.445, 1.364, 23.881], [3.194, 4.863, 23.878], [8.115, 6.616, 22.068], [1.931, 6.587, 17.213], [0.85, 3.07, 19.729], [8.797, 9.181, 17.484], [0.386, 8.364, 23.823], [6.564, 7.389, 14.877], [5.586, 10.113, 21.871], [0.403, 10.07, 19.732], [9.521, 4.403, 19.775], [5.91, 6.946, 18.873], [0.34, 3.112, 21.864], [5.634, 1.362, 23.827], [2.868, 3.113, 22.064], [8.446, 8.365, 23.881], [4.34, 3.112, 23.454], [7.818, 0.614, 18.238], [7.003, 1.364, 22.356], [3.193, 1.364, 23.878], [0.255, 6.553, 18.875], [0.74, 7.691, 13.227], [7.005, 4.864, 22.354], [3.072, 0.335, 16.967], [9.098, 6.437, 19.949], [6.516, 10.201, 19.608], [0.337, 10.112, 21.865], [6.917, 4.654, 20.212], [0.338, 6.614, 21.866], [8.446, 4.866, 23.88], [4.453, 9.468, 17.338], [7.001, 8.364, 22.358], [1.755, 4.861, 22.349], [0.049, 10.171, 17.785], [4.316, 1.986, 17.241], [7.373, 1.516, 16.429], [7.894, 6.515, 18.461], [4.337, 10.112, 23.455], [6.697, 8.258, 20.301], [0.605, 3.19, 17.691], [9.724, 1.745, 19.737], [2.459, 6.683, 19.226], [1.754, 1.363, 22.348], [9.591, 6.614, 23.452], [8.383, 10.339, 15.866], [5.635, 4.862, 23.825], [5.653, 0.502, 16.311], [4.338, 6.612, 23.455], [5.589, 3.112, 21.87], [5.026, 3.703, 19.82], [1.833, 4.875, 20.206], [0.034, 1.949, 13.428], [3.193, 8.363, 23.876], [5.614, 6.492, 16.878], [0.385, 1.364, 23.82], [3.494, 2.91, 18.814], [6.924, 1.543, 20.372], [9.866, 7.672, 16.614], [8.129, 2.881, 19.395], [2.865, 10.113, 22.065], [8.114, 10.114, 22.068], [5.633, 8.363, 23.83], [10.382, 6.87, 10.837], [6.524, 6.456, 11.56], [6.522, 9.774, 13.926], [4.038, 7.982, 18.68], [0.911, 1.163, 15.864], [5.593, 7.369, 15.806], [7.464, 5.16, 15.602], [9.285, 8.75, 19.571], [10.069, 5.1, 16.704], [3.272, 2.735, 15.636], [3.149, 7.15, 13.599], [2.605, 1.365, 12.05], [6.523, 8.864, 17.882], [5.543, 4.172, 11.618], [9.99, 3.829, 17.26], [4.867, 0.33, 18.845], [4.523, 8.282, 15.654]]}, "structure_after_r2SCAN": {"cell_angstrom": [10.5, 10.5, 29.0], "elements": "O O O Si O Si Si Si Si O O O Si O O Si O O Si O Si O O Si O Si O Si O Si O O O O O Si O O Si O Si O O O O O O Si O O O O O O O Si O Si Si Si Si O Si O O O O O Si O O O O Hf O Hf Hf O O O O O O O O O Hf Hf O O O Hf O Hf O O O O Hf O Hf O O O Hf O Hf Hf O O O O Hf Hf Hf O Hf Hf O Hf O O O Hf Hf Hf O O O Hf O Hf O O O O O O O O Hf O O O O O Ba O Ba B Ba O O O Ba Ba O Ba B O O", "tags": "10100111100101111100001100001000111111010101001000010001111010110101010022122122122221112121112222212211211121221221111211112212122111212111122211111111111111111", "positions_angstrom": [[3.526, 3.36, 10.231], [8.64, 5.703, 7.399], [2.065, 9.784, 9.133], [5.654, 4.928, 6.59], [6.681, 10.021, 8.699], [6.104, 0.997, 8.995], [4.402, 3.634, 14.406], [0.993, 6.16, 10.008], [2.177, 3.482, 9.436], [6.353, 4.644, 8.036], [8.553, 8.902, 7.281], [8.141, 2.467, 14.519], [1.719, 0.686, 8.38], [8.492, 0.631, 12.396], [8.592, 8.238, 12.115], [9.468, 0.247, 11.113], [4.922, 0.644, 10.066], [9.704, 1.786, 10.5], [2.967, 1.622, 5.811], [2.766, 3.223, 5.5], [8.082, 9.222, 8.778], [2.188, 3.916, 7.869], [7.751, 7.852, 9.594], [4.836, 9.649, 10.807], [8.873, 7.211, 5.252], [7.969, 4.474, 8.246], [9.904, 9.843, 5.24], [2.728, 4.519, 6.454], [4.537, 2.469, 13.272], [0.227, 0.651, 5.781], [0.451, 7.987, 6.622], [4.494, 1.259, 5.318], [8.166, 3.146, 12.043], [9.047, 10.091, 9.694], [8.447, 4.229, 9.758], [2.839, 8.322, 9.223], [1.544, 1.913, 9.451], [5.657, 3.587, 15.502], [8.563, 2.838, 5.858], [3.853, 9.763, 12.057], [8.208, 5.837, 5.829], [7.109, 2.013, 9.813], [2.876, 1.287, 7.405], [3.783, 6.381, 19.202], [8.455, 3.114, 7.472], [5.592, 3.574, 5.724], [4.458, 5.085, 13.681], [9.53, 8.482, 6.068], [0.432, 0.506, 7.397], [6.58, 5.996, 5.781], [1.726, 0.815, 5.119], [2.272, 7.197, 10.279], [4.114, 5.325, 6.715], [0.811, 6.047, 8.408], [7.326, 1.817, 5.443], [10.227, 8.102, 12.002], [6.308, 9.17, 11.336], [7.293, 7.816, 11.187], [-0.178, 7.285, 16.989], [1.43, 6.865, 7.156], [8.907, 2.114, 13.157], [1.761, 5.754, 6.005], [8.412, 2.76, 10.485], [1.246, 4.572, 10.325], [8.563, 4.352, 5.173], [8.164, 4.01, 17.096], [5.712, 1.647, 7.557], [4.352, 8.595, 9.659], [5.797, 2.002, 5.986], [0.145, 9.726, 11.592], [2.737, 7.598, 7.786], [9.898, 2.016, 5.477], [7.526, 4.006, 21.88], [9.0, 11.006, 23.264], [1.022, 2.141, 20.029], [9.002, 4.006, 23.264], [1.162, 9.255, 22.161], [1.154, 9.292, 19.934], [-0.204, 5.754, 23.632], [2.276, 7.505, 21.877], [5.526, 3.783, 18.17], [4.997, 7.507, 21.683], [7.855, 2.257, 23.693], [2.603, 5.756, 23.691], [7.524, 7.509, 21.881], [1.457, 7.288, 16.992], [0.219, 3.95, 19.558], [8.232, 9.718, 17.42], [-0.205, 9.256, 23.635], [5.847, 7.917, 14.544], [4.996, 11.006, 21.683], [-0.094, 10.883, 19.555], [8.925, 5.334, 19.596], [5.42, 7.712, 18.773], [-0.251, 4.005, 21.676], [5.044, 2.255, 23.64], [2.278, 4.006, 21.876], [7.855, 9.258, 23.693], [3.75, 4.004, 23.267], [7.335, 1.314, 18.086], [6.413, 2.257, 22.168], [2.602, 2.256, 23.69], [-0.242, 7.411, 18.635], [0.626, 7.67, 13.203], [6.414, 5.757, 22.167], [2.605, 1.097, 16.82], [8.672, 7.4, 19.833], [6.001, 11.055, 19.461], [-0.254, 11.004, 21.678], [6.261, 5.652, 19.958], [-0.253, 7.506, 21.678], [7.856, 5.758, 23.692], [3.975, 10.214, 17.19], [6.411, 9.257, 22.17], [1.165, 5.754, 22.161], [-0.538, 10.88, 17.645], [3.915, 2.727, 17.142], [7.02, 2.061, 16.257], [7.513, 7.636, 18.292], [3.746, 11.005, 23.268], [6.144, 9.119, 20.145], [0.041, 4.042, 17.515], [9.091, 2.71, 19.534], [1.934, 7.49, 19.023], [1.164, 2.256, 22.16], [9.0, 7.506, 23.264], [7.721, 10.728, 15.764], [5.044, 5.755, 23.637], [5.19, 1.214, 16.178], [3.747, 7.504, 23.267], [4.999, 4.005, 21.682], [4.378, 4.544, 19.648], [1.259, 5.737, 20.031], [-0.006, 2.126, 13.283], [2.602, 9.256, 23.689], [5.269, 7.195, 16.755], [-0.205, 2.257, 23.632], [2.931, 3.699, 18.592], [6.367, 2.436, 20.172], [9.43, 8.453, 16.355], [7.524, 3.849, 19.203], [2.274, 11.006, 21.877], [7.524, 11.007, 21.88], [5.043, 9.256, 23.642], [10.329, 6.952, 10.78], [6.597, 6.499, 11.665], [6.019, 10.397, 13.816], [3.54, 8.75, 18.537], [0.484, 1.963, 15.887], [5.1, 8.018, 15.672], [7.067, 5.82, 15.049], [8.799, 9.562, 19.564], [9.52, 5.9, 16.481], [3.096, 3.403, 15.384], [3.075, 7.356, 13.573], [2.435, 1.53, 12.122], [5.951, 9.632, 17.774], [5.524, 4.276, 11.402], [9.414, 4.647, 17.067], [4.349, 1.154, 18.682], [4.055, 8.958, 15.583]]}, "run_times": ["melt and quench of 2 cells with the learned potential PET-MAD, 64 runs (161 atoms): 2,412 to 5,776 s each on 4 vCPUs (AMD EPYC, Intel Xeon).", "r²SCAN relaxation, 127 runs (161 atoms): 145 to 1,361 s each on 16 vCPUs (AMD EPYC, Intel Xeon).", "HSE06 single point, 4 runs (161 atoms): 415 to 1,049 s each on 16 vCPUs (AMD EPYC, Intel Xeon)."]}